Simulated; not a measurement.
{"formula": "La3CuSnSe7", "space_group": "P6_3", "property": "surface energy and band edges", "of": {"face": "(0 0 0 1)", "terminations": ["Se, with 3 La at 1.18 Å and 3 Se at 1.33 Å beneath it as cut", "Sn, with 3 Se at 1.04 Å and CuSe3 at 2.47 Å beneath it as cut"]}, "method": {"name": "r²SCAN+rVV10 on a slab, with HSE06 for the band edges that are marked so", "program": "dft", "known_error": "We haven't tested such a face's values against measurement."}, "notes": ["The surface stress is rough: in our test on one face of a metal, it went from 0.8 to 1.9 N/m with the mesh and the thickness.", "The cut isn't flat, but goes round some atoms.", "The cut breaks 9.0 La–Se (3.15 to 3.45 Å) and 2.0 Sn–Se (2.49 Å) bonds per nm², for the two new faces together.", "The slab's two sides differ, so its energy and stress are their means, and any pair of numbers is in the order of the terminations.", "The slab is bare and stoichiometric. A learned potential (PET-OMat) chose its cut and starting positions, from which r²SCAN+rVV10 relaxed it, with its middle held. A reconstruction may have been missed.", "The values leave out spin–orbit coupling.", "The remaining notes are on the crystal's structure and ground state.", "r²SCAN+rVV10 puts Cu's and Ag's filled d levels too high, so such a compound's gap is typically 0.6 to 1.1 eV too narrow, and can close."], "caution": "Some of these results are doubtful; see the notes after them.", "values": {"mean_surface_energy_J_per_m2": 0.73, "ionisation_energy_eV": null, "electron_affinity_eV": null, "mean_tensile_surface_stress_averaged_over_directions_N_per_m": 1.0, "outer_atoms_move_out_from_slab_middle_A": [{"Se": -0.09}, {"Sn": -0.34}]}, "structure": {"cell": {"a": 10.719, "c": 6.313}, "sites": [["La", "6c", 0.1372, 0.3561, 0], ["Cu", "2a", 0, 0, 0.4624], ["Sn", "2b", "1/3", "2/3", 0.5805], ["Se", "2b", "1/3", "2/3", 0.1865], ["Se", "6c", 0.0858, 0.5702, 0.7452], ["Se", "6c", 0.099, 0.2532, 0.475]], "relaxed_in": "r²SCAN+rVV10", "starting_structure": "a calculated one from the Materials Project", "slab": {"atoms": 72, "thickness_A": 18.9, "surface_cell": {"a": 10.72, "b": 10.72, "gamma": 120.0}}}, "ground_state": {"method": "r²SCAN+rVV10", "program": "dft", "energy_above_hull_meV_per_atom": 0, "magnetic_order": "none"}, "notes_on_the_results": {"notes": ["Once relaxed, the slab seems to have an electric field inside, which tilts its levels from one face to the other. So its levels are unreliable, and aren't given as values.", "The slab has no gap, because its faces have states of their own or charge passes between them. Moments or a larger reconstruction could open a gap and lower the energy.", "Another cut of this face, which the learned potential puts about as low or lower, wasn't calculated to the end or failed a check."]}, "run_times": {"this_property": ["The learned potential PET-OMat, first guess at the structure, which DFT may not use (24 atoms): 9 s on 4 vCPUs (AMD EPYC).", "The learned potential PET-OMat, screening and relaxations of candidate slabs, 4 runs (at most 128 atoms): from 1.7 min (1 face) to 11 min (14 faces) on 16 vCPUs, summing to 16 min.", "r²SCAN+rVV10 relaxation in a fixed cell, 11 runs (cell with vacuum): from 39 s (48 atoms, 4 k-points, 5 steps) to 13 min (144 atoms, 6 k-points, 8 steps) on 16 vCPUs (AMD EPYC), summing to 39 min.", "r²SCAN+rVV10 single point, 31 runs: from 20 s (48 atoms, 4 k-points, cell with vacuum) to 6.2 min (72 atoms, 30 k-points, cell with vacuum) on 16 vCPUs (AMD EPYC), summing to 68 min.", "r²SCAN+rVV10 single point, 3 runs (24 atoms): from 23 s (16 k-points) to 50 s (20 k-points) on 4 vCPUs (AMD EPYC), summing to 1.9 min.", "r²SCAN+rVV10 single point, 3 runs (144 atoms, 18 k-points, cell with vacuum): 6.4 to 16 min each on 32 vCPUs, summing to 35 min.", "r²SCAN+rVV10 single point with band energies, 4 runs (cell with vacuum): from 2.4 min (72 atoms, 8 k-points, bands at 14 k-points) to 14 min (144 atoms, 6 k-points, bands at 10 k-points) on 16 vCPUs (AMD EPYC), summing to 32 min.", "r²SCAN+rVV10 single point with band energies, 2 runs (24 atoms, bands at 1 k-point): 24 s (16 k-points) and 41 s (36 k-points) on 4 vCPUs (AMD EPYC).", "HSE06 single point with band energies (24 atoms, 36 k-points, bands at 3 k-points): 91 s on 32 vCPUs (AMD EPYC).", "HSE06 single point, 4 runs (cell with vacuum): from 2.1 min (48 atoms, 4 k-points) to 8.4 min (96 atoms, 2 k-points) on 16 vCPUs (AMD EPYC), summing to 16 min.", "Together these used 65 vCPU-hours.", "These runs were for 8 cuts of its faces together."]}}